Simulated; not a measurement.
{"film": "amorphous In–Ga–Zn oxide (In:Ga:Zn = 2:1:3)", "defect": "one added O", "series": "Added O atoms in amorphous In–Ga–Zn oxide (In:Ga:Zn = 2:1:3), from site to site", "method": "Plane-wave PAW DFT in our DFT code, at the one k-point (¼, ¼, ¼) and at the film's own fixed lattice. r²SCAN found the structures, with the middle of a smooth cutoff at 330 eV in the searches and then at 540 eV. HSE06, DD-PBE0 and HISS are single points at those structures, at 510 eV. DD-PBE0 has 1/ε∞ = 0.26 of exact exchange, by the film's calculated ε∞, and HISS is a double range-separated hybrid. An even number of electrons was relaxed without spin, and then tested for a lower magnetic state in r²SCAN, but in the hybrids only at a peroxide's saddles with a narrow gap. \"HSE06, relaxed\" is no single point, but has each structure converged again in HSE06. At each charge DFT relaxed starting structures about the site. Where a first round of those gave a form of the wanted sort, with an even number of electrons, a learned potential proposed more. The lowest form of that sort was taken, which needn't be the lowest in the cell. Where hops were searched, it then settled, step by step, into any lower minimum that it reaches with its charge kept, either over less than 0.2 eV or, if that minimum is no hop away, by a way no higher than its lowest hop. The film wasn't annealed about it. At −2 the added O is an oxide ion like the rest, and is taken to be the one that is left over when all O are matched to the perfect film's sites by the least movement. At 0 two O are bonded, as a peroxide. The first starts lay within about 3.5 Å of the chosen O, and were followed wherever they relaxed to. The charge −1, which has one hole within 4.2 Å of the added O, was searched from their forms. A single hole counts as trapped if two atoms have at least 0.45 of its spin in r²SCAN, by Hirshfeld's moments. r²SCAN tends to spread a hole, and to distort the film too little about it. It may find none where a hybrid would, and the hybrids' single points may bind one too weakly. That, or a missed form, would make the correlation energy U too low. So a hole was also relaxed in HSE06 directly, with the metals pushed back from one O near the defect, and the spin set there. It began from r²SCAN's lowest minimum, or from the form with no hole, and r²SCAN's starts may include its result. In \"HSE06, relaxed\", levels and comparisons between sites take the lower of the two forms, unless that hole went over 4.2 Å away. Where it's over 0.1 eV the lower, those comparisons leave out the other methods' values that involve this charge, as a film's means always do. They leave out those values in every method where HSE06's hole didn't stay at the defect, and r²SCAN's lies over 0.2 eV above one that spread or went elsewhere. A formation energy has the Fermi level at the same method's conduction edge, counts O from ½O₂ at rest, and has Kumagai and Oba's correction for a charge's images. A level (q/q′) is the Fermi level at which those charges' lowest forms tie. Unless they say otherwise, levels are counted from the same method's conduction edge in the perfect cell, with its atoms at rest, so a positive one is in the band. The valence edge is that cell's highest filled level, and a level under it means that the holes would rather be in the band. Two charges' forms may lie at different places, and what is calculated from both then includes the energy of that move. The edges are from a 2×2×2 mesh through Γ. Electrons that spread over more than a quarter of the atoms are the band's, and give no value. Atoms' charges and spins, lengths and harmonic wavenumbers are r²SCAN's, the last with all but the defect's own atoms held. A free energy adds the ideal gases, those atoms' modes and an O₂'s spin states, less the chosen O's three modes for each O of the film that those atoms include or replace, and no other change in the film's vibrations or edges. To see whether the glass itself had relaxed, each of r²SCAN's forms was undone and relaxed, which can miss a gain. A form one hop away wasn't, and may include one. It's the end of a hop that was recorded, and others may end lower. In, Ga and Zn count as bonded to O, F or N within 2.65, 2.35 and 2.5 Å, and to Cl within 0.35 more. Two anions are bonded within 2.1 Å, or 2.3 with Cl. A metal's count of O leaves out an added O₂. Its bond to O is broken or made if it passes that length by 0.15 Å on both sides. Coordinates are in Å from the middle of the defect's anions, or from the O that has most of a lone hole, as are a form's distances to the chosen site and to other forms. The film's change leaves out any atom that is added or taken out, with its bonds.", "film's_making": "The film is modelled by 7 cubic, periodic and stoichiometric cells of 162 atoms, with no surface and no hydrogen of their own. A learned potential cooled each from a melt, at 10 K/ps from 1,900 to 700 K, at no pressure. 3 more of this film's cells were dropped for beginning to crystallise. r²SCAN relaxed the cells to zero pressure, though a cube keeps a shear stress of about 1 GPa, and aged them: it put a vacancy (neutral, and +2) or a proton at each O, or a hydride beside each metal atom, relaxed, undid that and relaxed again, and kept any form that was over 0.04 eV lower with no O–O or metal–metal bond. A wider search can still find lower ones. A sputtered or ALD film isn't made so, and its structure may differ.", "known_errors": "At 30 sites of ten such defects in three compositions, r²SCAN's search was repeated with up to twice the starts and other random shakes. Of their 55 forms, 51 kept their energy within 0.05 eV. The other four differed by 0.3 to 0.5 eV (20 to 35% of r²SCAN's mean gap), two each way, so a search can miss a lower form. In cells four times as large, relaxed again in r²SCAN at the lower cutoff and with no new search, 55 formation energies moved by 0.13 eV, and 39 levels by 0.12 (root mean squares; both about 9% of that gap). Those of charged added O, of two holes and of two trapped electrons moved by up to 0.5. At the same structures, 16 r²SCAN levels differed in VASP by 0.04 eV, and 47 formation energies by 0.08 (root mean squares; 3 and 6% of that gap). From each method's conduction edge, 27 two-electron levels of added O, and of N, F or Cl in an O's place, lay on average 0.60 eV higher in r²SCAN than in the RPA with G₀W₀'s edge, and 0.42 higher in HSE06 (20 and 14% of G₀W₀'s gap). DD-PBE0's and HISS's differed from the RPA's by 2 and 4% of it (root mean squares).", "lab_check": "No energy or level of this defect in an amorphous film was compared with a measurement, so those and their trends with composition are unchecked. We found no sound measured energy of a peroxide of In, Ga or Zn. In crystals, the enthalpies of making Li₂O₂, SrO₂ and BaO₂ from their metals' oxides and O₂ were compared with measured ones, at 298 K and with r²SCAN's harmonic modes. HSE06's were too high by 0.29 eV for each added O (a root mean square; 49% of their size), which misses our bar of 0.2 eV, DD-PBE0's by 49%, HISS's by 41% and r²SCAN's by 27%. HSE06's changes between metals were off by 17% of the measured changes, within our bar of 50%. HSE06's gap of amorphous InGaZnO₄ is 21% under measured ones, and DD-PBE0's and HISS's are 8 to 9% over.", "cell": {"atoms": "In24 Ga12 Zn36 O90", "side_Å": 12.71, "film's_density_g/cm³": 6.06}, "site": "cell 5, site 154, an O that was chosen at random, apart from its cell's others, though its defect then led to a lower form of the cell", "cell's_gap_eV": {"r²SCAN": 1.12, "HSE06": 2.23, "DD-PBE0": 3.02, "HISS": 3.13, "HSE06, relaxed": 2.25}, "calculated_static_permittivity_in_the_correction": 14.4, "charges": [{"charge": "0", "starting_structures": "45", "it_is": "a peroxide ion", "bonds": ["O–O at 1.481 Å"], "its_anions": [{"atom": "O", "its_metals_(and_how_many_O_each_has)": "Zn at 2.14 Å (4 O), In at 2.27 Å (6 O), In at 2.34 Å (6 O)", "Bader_charge_e": -0.73}, {"atom": "O", "its_metals_(and_how_many_O_each_has)": "Zn at 2.06 Å (5 O), Zn at 2.07 Å (4 O), Ga at 2.23 Å (5 O)", "Bader_charge_e": -0.71}], "from_the_chosen_site_Å": 3.13, "film's_change": {"furthest_move": "O by 0.44 Å", "bonds_broken": "1 Zn–O"}, "atoms_within_3.5_Å_xyz": "O 0.42 0.60 0.10; O -0.42 -0.60 -0.10; Zn -1.15 -0.90 1.82; Zn -2.04 -0.25 -1.31; In -1.01 2.30 0.85; Zn 1.21 1.88 -1.43; In 1.80 0.49 1.90; Ga 0.16 -2.53 -1.04; O 0.50 -0.88 2.78; O 1.36 -1.67 -2.11; O -2.25 1.86 -0.78; O -1.96 0.85 2.17; O 2.93 -0.92 0.67; O -1.58 -2.31 -1.62; O -1.21 0.44 -2.97; O 0.88 2.52 1.90; Zn 2.90 -0.67 -1.39; O -0.03 3.29 -0.87; O 1.96 0.75 -2.70", "its_own_atoms'_wavenumbers_cm⁻¹": [860, 438, 396, 361, 297, 286], "formation_energy_eV": {"r²SCAN": -0.11, "HSE06": 0.03, "DD-PBE0": 0.02, "HISS": -0.15, "HSE06, relaxed": 0.03}, "to_add_for_a_free_energy_eV": {"against": "0.2 bar of O₂"}}, {"charge": "−1", "starting_structures": "15, of which 4 trapped their charge on other atoms", "its_anions": [{"atom": "O", "its_metals_(and_how_many_O_each_has)": "Ga at 1.94 Å (5 O), Zn at 1.94 Å (4 O), Zn at 1.96 Å (5 O)", "Bader_charge_e": -1.0, "spin": 0.46}], "atoms_with_at_least_0.1_of_the_hole's_spin": [{"atom": "O", "its_metals_(and_how_many_O_each_has)": "Ga at 1.94 Å (5 O), Zn at 1.94 Å (4 O), Zn at 1.96 Å (5 O)", "Bader_charge_e": -1.0, "spin": 0.46, "is_the_defect's_own_atom": true}, {"atom": "O", "its_metals_(and_how_many_O_each_has)": "Zn at 1.97 Å (4 O), In at 2.11 Å (6 O), In at 2.21 Å (6 O)", "Bader_charge_e": -1.03, "spin": 0.41, "from_the_first_Å": 2.11, "is_the_defect's_own_atom": false}], "from_the_chosen_site_Å": 3.39, "film's_change": {"furthest_move": "O by 0.70 Å", "move_over_0.5_Å": "1 O", "bonds_broken": "2 Zn–O"}, "formation_energy_eV": {"r²SCAN": 0.19, "HSE06": 0.39, "DD-PBE0": 0.03, "HISS": -0.12, "HSE06, relaxed": 0.35}, "of_which_the_images'_correction_in_r²SCAN_eV": 0.11, "the_hole_as_it_relaxed_in_HSE06_directly,_with_that_method's_lengths_and_spins": {"bonds": ["O–O at 2.065 Å"], "its_anions": [{"atom": "O", "its_metals_(and_how_many_O_each_has)": "Zn at 1.97 Å (4 O), In at 2.10 Å (6 O), In at 2.20 Å (6 O)", "spin": 0.41}, {"atom": "O", "its_metals_(and_how_many_O_each_has)": "Ga at 1.94 Å (5 O), Zn at 1.95 Å (4 O), Zn at 1.97 Å (5 O)", "spin": 0.49}], "atoms_with_at_least_0.1_of_the_hole's_spin": [{"atom": "O", "its_metals_(and_how_many_O_each_has)": "Ga at 1.94 Å (5 O), Zn at 1.95 Å (4 O), Zn at 1.97 Å (5 O)", "spin": 0.49, "is_the_defect's_own_atom": true}, {"atom": "O", "its_metals_(and_how_many_O_each_has)": "Zn at 1.97 Å (4 O), In at 2.10 Å (6 O), In at 2.20 Å (6 O)", "spin": 0.41, "from_the_first_Å": 2.06, "is_the_defect's_own_atom": true}], "from_the_chosen_site_Å": 3.15, "from_the_other_charges'_forms_Å": {"0": 0.1, "−2": 7.3}, "film's_change": {"furthest_move": "O by 0.67 Å", "move_over_0.5_Å": "1 O", "bonds_broken": "2 Zn–O"}, "formation_energy_eV": {"HSE06, relaxed": 0.35}}}, {"charge": "−2", "starting_structures": "40", "it_is": "an oxide ion", "its_anions": [{"atom": "O", "its_metals_(and_how_many_O_each_has)": "Ga at 2.00 Å (5 O), In at 2.16 Å (6 O), In at 2.22 Å (6 O), Zn at 2.40 Å (5 O), In at 2.50 Å (7 O)", "Bader_charge_e": -1.32}], "from_the_chosen_site_Å": 8.46, "film's_change": {"furthest_move": "O by 0.50 Å", "bonds_broken": "1 In–O and 1 Zn–O"}, "its_own_atoms'_wavenumbers_cm⁻¹": [535, 449, 287], "highest_filled_Kohn–Sham_level,_where_it's_over_the_valence_edge_and_lies_at_the_defect,_from_the_conduction_edge_eV": {"HISS": -2.65}, "of_which_the_images'_correction_in_r²SCAN_eV": 0.37, "to_add_for_a_free_energy_eV": {"against": "0.2 bar of O₂", "250 °C": 0.53}}], "between_the_charges'_forms_in_r²SCAN_Å": {"0 and −1": 1.1, "0 and −2": 7.3, "−1 and −2": 7.9}, "levels_from_the_conduction_edge_eV": {"(0/−2)": {"r²SCAN": -0.11, "HSE06": -0.27, "DD-PBE0": -0.62, "HISS": -0.68, "HSE06, relaxed": -0.31}, "(0/−1)": {"r²SCAN": 0.31, "HSE06": 0.35, "DD-PBE0": 0.02, "HISS": 0.03}}, "those_levels_over_the_valence_edge_eV": {"(0/−2)": {"r²SCAN": 1.01, "HSE06": 1.95, "DD-PBE0": 2.4, "HISS": 2.45, "HSE06, relaxed": 1.94}, "(0/−1)": {"r²SCAN": 1.43, "HSE06": 2.58, "DD-PBE0": 3.03, "HISS": 3.16, "HSE06, relaxed": 2.57}}, "correlation_energy_U,_the_second_electron's_level_less_the_first's_eV": {"r²SCAN": -0.84, "HSE06": -1.25, "DD-PBE0": -1.27, "HISS": -1.41, "HSE06, relaxed": -1.27}, "stablest_of_these_charges_at_the_conduction_edge,_before_any_hop": {"r²SCAN": "−2", "HSE06": "−2", "DD-PBE0": "−2", "HISS": "−2", "HSE06, relaxed": "−2"}, "those_methods_agree_on_it": true, "notes": ["Adding this defect and undoing it lowered the cell by 0.20 eV in r²SCAN, so the search began again from the lower cell, in which the chosen O may have moved, and all values are counted from that.", "At charge −2, a lower form was kept from the search before that. Its film's change may include the difference between the two cells."], "note_on_the_runs": "A run of rough relaxations has up to four, with the time of all and the steps of the longest.", "run_times": ["rough r²SCAN relaxations of a search, in our DFT code, 71 runs (162 to 163 atoms): 70 to 1,504 s each on 4 vCPUs (AMD EPYC, Intel Xeon).", "relaxations with a learned potential, and not DFT, 4 runs (163 atoms): 5 to 8 s each on one shared H100.", "r²SCAN relaxation and single point, in our DFT code, 5 runs (162 to 163 atoms): 182 to 1,463 s each on 8 vCPUs (AMD EPYC, Intel Xeon).", "single points in HSE06, DD-PBE0, HISS, with the search for lower states, in our DFT code, 4 runs (162 to 163 atoms): 41 to 107 s each on one H100.", "HSE06 relaxation and single point, in our DFT code, 5 runs (162 to 163 atoms): 23 to 62 s each on one H100.", "r²SCAN force constants by finite differences, in our DFT code, 3 runs (162 to 163 atoms): 404 to 1,240 s each on 8 vCPUs (Intel Xeon).", "the molecule O₂ in each method, in our DFT code (2 atoms): 46 s on one H200.", "rough r²SCAN relaxations of a search, in our DFT code (162 atoms): 36 s on 8 vCPUs (AMD EPYC).", "single points in r²SCAN, HSE06, DD-PBE0, HISS, with the search for lower states, in our DFT code (162 atoms): 130 s on one H100.", "single points in HSE06, with the search for lower states, in our DFT code (162 atoms): 38 s on one H100."]}